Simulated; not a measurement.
{"formula": "YTiO3", "space_group": "Cc", "property": "effective masses", "method": {"name": "r²SCAN+U without spin–orbit coupling or phonons, as the bare bands' conductivity masses, averaged over each edge's carriers at 300 K", "program": "The DFT code and BoltzTraP2 26.3.1"}, "notes": ["A carrier's mass is the harmonic mean over directions.", "The distance to the next band is the least at one k-point, among the states within 0.1 eV of the edge.", "The moments are held in their order, which a real crystal may have lost at 300 K. Another order, even of nearly the same energy, can halve or double a heavy mass.", "Values are capped at 50 mₑ. A heavier mass is only rough, and the interpolation's noise can make it far too light.", "These masses can depend strongly on the U, and with the same U two codes differed by a quarter in one of our tests. Real carriers in such a crystal may hop as small polarons, which are left out.", "Coordinates of k are in the reciprocal axes of the conventional cell.", "The remaining notes are on the crystal's structure and ground state.", "r²SCAN+U can choose the wrong magnetic order, or give one to a crystal that really has none.", "A U can give moments to a compound with one d electron that really has none, as it does the metal SrVO₃, and VO₂, whose ions really pair.", "With a U, an order of the d orbitals can distort a crystal far more than it really does."], "caution": "Some of these results are doubtful; see the notes after them.", "values": {"electron_mass_mₑ": 2.8, "electron_masses_by_direction_mₑ": {"along b": 1.8, "along a": 1.9, "along c": "over 50"}, "electron_density_of_states_mass_mₑ": 3.6, "effective_density_of_conduction_states_at_300_K_per_cm3": 1.7e+20, "conduction_bottom_at": "Γ", "distance_to_the_next_conduction_band_of_its_spin_eV": 0.07, "hole_mass_mₑ": 42, "hole_masses_by_direction_mₑ": {"along a": 24, "along b": 37, "along c": "over 50"}, "hole_density_of_states_mass_mₑ": 19, "effective_density_of_valence_states_at_300_K_per_cm3": 2.1e+21, "valence_top_at": "zone-boundary point k = (0.5, 0.5, 0)", "distance_to_the_next_valence_band_of_its_spin_eV": 0.42}, "structure": {"cell": {"a": 10.591, "b": 6.117, "c": 11.811, "beta": 90.35}, "sites": [["Y", "4a", 0, 0.0021, 0], ["Y", "4a", 0.1618, 0.4982, 0.4586], ["Y", "4a", 0.3275, 0.0033, 0.0019], ["Ti", "4a", 0.1846, 0.1871, 0.7336], ["Ti", "4a", 0.3304, 0.3902, 0.2338], ["Ti", "4a", 0.4692, 0.1922, 0.734], ["O", "4a", 0.0047, 0.0045, 0.7166], ["O", "4a", 0.0064, 0.345, 0.0734], ["O", "4a", 0.158, 0.492, 0.2585], ["O", "4a", 0.1631, 0.1481, 0.9036], ["O", "4a", 0.1641, 0.193, 0.5625], ["O", "4a", 0.3184, 0.3535, 0.0717], ["O", "4a", 0.3299, 0.0105, 0.2122], ["O", "4a", 0.3444, 0.3228, 0.3923], ["O", "4a", 0.4808, 0.1782, 0.8961]], "relaxed_in": "r²SCAN+U (U = 1.4 eV on Ti)", "starting_structure": "a calculated one from the Alexandria database"}, "ground_state": {"method": "r²SCAN+U", "program": "dft", "energy_above_hull_meV_per_atom": 43, "magnetic_order": "antiferromagnetic", "kind_of_order_is_decided_in_this_method": false}, "notes_on_the_results": {"notes": ["Electrons, whose edge lies at Γ: 1.82 mₑ along b, 1.94 along a and 7600 along c, with a harmonic mean of 2.82. Their density-of-states mass, with all bands and valleys, is 3.58 mₑ. At the edge's own wavevector, the next band of its spin lies 0.10 eV higher. Among the states within 0.1 eV of the edge, that vertical distance falls to about 0.07 eV.", "Holes, whose edge lies at the zone-boundary point k = (0.5, 0.5, 0): 23.5 mₑ along a, 36.6 along b and 980 along c, with a harmonic mean of 42.3. Their density-of-states mass, with all bands and valleys, is 19.2 mₑ. At the edge's own wavevector, the next band of its spin lies 0.54 eV lower. Among the states within 0.1 eV of the edge, that vertical distance falls to about 0.42 eV.", "The gap of these bands, 0.95 eV, is well under HSE06's, 1.65, but HSE06 can overstate the gaps of such compounds, so either may be the nearer.", "The remaining notes are on the crystal's structure and ground state.", "The crystal's relaxation began in space group P6_3cm with 30 atoms in the primitive cell, and didn't keep that symmetry.", "The crystal lies 43 meV per atom above another structure of this formula, a measured one (COD 2101923) in space group Pnma.", "The magnetic order is undecided, since the lowest states are too close to rank with confidence."], "on_the_method": {"known_error": "We have no test on magnets or on bands as narrow as its holes', whose masses depend strongly on the functional and the U, and whose real carriers often hop as small polarons."}}, "run_times": {"this_property": ["r²SCAN+U single point with band energies, 5 runs (30 atoms, 96 k-points, spin-polarised): from 68 s (bands at 1 k-point) to 4.5 min (bands at 320 k-points) on 16 vCPUs (AMD EPYC), summing to 16 min.", "BoltzTraP2, band interpolation and Boltzmann transport (30 atoms, 16 bands, 295 irreducible k-points): 7 s on 4 vCPUs (AMD EPYC).", "Together these used 4.3 vCPU-hours."]}}